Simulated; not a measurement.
{"formula": "AgC2N2H4S", "space_group": "P-1", "property": "lattice thermal conductivity", "of": {"temperature_K": 300}, "method": {"name": "the phonons' Boltzmann equation with three-phonon, four-phonon and isotope scattering, and wave-like tunnelling between branches, on forces from r²SCAN+rVV10", "program": "The DFT code, phono3py 4.13 and FourPhonon 1.3, with our own scripts for the force constants", "known_error": "In our tests near 300 K, some in PBEsol, crystals that were too anharmonic for this method or had imaginary modes came out at 0.3 to 4 times the measured value."}, "notes": ["Wavevectors q are in the reciprocal axes of the conventional cell.", "The remaining notes are on the crystal's structure and ground state.", "r²SCAN+rVV10 puts Cu's and Ag's filled d levels too high, so such a compound's gap is typically 0.6 to 1.1 eV too narrow, and can close."], "caution": "Some of these results are doubtful; see the notes after them.", "values": {"conductivity_W_per_m_K": null}, "structure": {"cell": {"a": 5.885, "b": 6.172, "c": 7.075, "alpha": 65.88, "beta": 78.5, "gamma": 83.37}, "sites": [["Ag", "2i", 0.0638, 0.2231, 0.1071], ["C", "2i", 0.3815, 0.0128, 0.5626], ["C", "2i", 0.3901, 0.7207, 0.1207], ["N", "2i", 0.2638, 0.7861, 0.6732], ["N", "2i", 0.4197, 0.2763, 0.9702], ["H", "2i", 0.2324, 0.7261, 0.5663], ["H", "2i", 0.2702, 0.1403, 0.4569], ["H", "2i", 0.3692, 0.6609, 0.7639], ["H", "2i", 0.4001, 0.0816, 0.6785], ["S", "2i", 0.1247, 0.7085, 0.2472]], "relaxed_in": "r²SCAN+rVV10", "starting_structure": "a measured one from the Crystallography Open Database"}, "ground_state": {"method": "r²SCAN+rVV10", "program": "dft", "energy_above_hull_meV_per_atom": 173, "magnetic_order": "none"}, "notes_on_the_results": {"notes": ["The conductivity isn't settled, since the calculation gives its phonons a mean width of 34.5% of their frequencies, counting none as over 100%, which is too wide for the method, whose limit is 8%. That width may be the method's error, since the crystal has stiff bonds, with phonons up to 3479 cm⁻¹, and where such bonds swing, as in a molecular ion, this method can overstate four-phonon scattering. Without four-phonon scattering, whose calculated rates are unsure once they are so high, the mean width would be 7.1%. The fitted force constants give no imaginary phonon.", "The solution itself came to 1.73 W/(m K), as a mean over directions. That and the figures below may be far off, and count as no values. In our tests, crystals that were too anharmonic mostly came out at 0.4 to 0.9 times their measured conductivities, but CuI at 4 times. The force constants were fitted to the forces in 142 randomly displaced supercells, with Born charges found by perturbation theory with r²SCAN.", "By direction, the solution came to 1.85 W/(m K) along a, 1.40 along b and 2.23 along c, and its principal values are 1.11, 1.68 and 2.41. The lowest lies 30° from the normal to a and c.", "The heat capacity is 1.78 MJ/(m³ K). In displacements as large as classical thermal motion's, the cubic forces are 17% of the harmonic ones. The strongest bonds set that figure, which says little of a loosely held atom. Over all the modes, most of which carry little heat, the phonons' widths are on average 34.5% of their frequencies, and would be 7.1% without four-phonon scattering. Four-phonon collisions make 49% of the scattering of those that carry the heat.", "Half of the heat is carried by phonons below 26 cm⁻¹, and nine tenths below 88, in a spectrum that reaches 3479 and whose widest gap runs from 2152 to 2990. Half is carried by free paths of over 5.7 nm, in modes that hold 0.59% of the heat capacity. Half is carried by phonons that are faster than 1.7 km/s, and half by those that live longer than 3.3 ps. These medians follow whichever modes still carry the heat, so more scattering can raise them. Those figures are of the mean over directions. In the worst one, half of the heat is carried by modes that hold 0.27% of the heat capacity, and the carriers' velocities have a median component that way of 1.3 km/s, and their lifetimes a median of 4.2 ps. In the best, those are 0.35%, 1.2 km/s and 3.1 ps.", "By frequency, in steps of 20 cm⁻¹ from zero, the shares of the heat are 29, 44, 11, 4, 3, 3 and 2%, with 4% above 140. By branch, counted from the lowest at each wavevector, the first 6 carry 24, 33, 16, 4, 7 and 3%, and the other 54 together 13%.", "These are the 8 modes with the largest shares of the heat on this mesh of 343 wavevectors, each with its number of equivalent wavevectors, its frequency, speed and lifetime, and their joint share: branch 2 at q = (0, 1/7, 0), ×2, 14 cm⁻¹, 2.4 km/s, 15 ps, 6.6%; branch 3 at q = (0, 0, 1/7), ×2, 26 cm⁻¹, 3.4 km/s, 7.3 ps, 5.9%; branch 2 at q = (1/7, 0, 0), ×2, 14 cm⁻¹, 2.2 km/s, 11 ps, 4.2%; branch 3 at q = (0, 1/7, 1/7), ×2, 25 cm⁻¹, 2.4 km/s, 7.8 ps, 3.4%; branch 2 at q = (1/7, 0, 1/7), ×2, 21 cm⁻¹, 2.6 km/s, 4.8 ps, 2.4%; branch 1 at q = (0, 0, 1/7), ×2, 9 cm⁻¹, 1.6 km/s, 12 ps, 2.1%; branch 1 at q = (0, 1/7, 1/7), ×2, 15 cm⁻¹, 2.3 km/s, 4.6 ps, 1.9%; branch 2 at q = (1/7, 1/7, 1/7), ×2, 24 cm⁻¹, 2.4 km/s, 4.3 ps, 1.9%. The modes nearest Γ also stand for the longer waves that the mesh misses, so their shares, and those of the lowest frequencies, depend on the mesh. The four-phonon rates are sampled at random, so the lifetime and share of a mode that is scattered mostly that way can be far off.", "It would be 18% higher without four-phonon scattering, the same with one isotope of each element, and the same by relaxation times, which treat every collision as resisting the flow. Tunnelling between modes gives 86% of it, or 1.5 W/(m K), which is left out of the shares of the heat above. Our own correction for the longest sound waves, which phono3py's mesh samples poorly, gives 3% of the conductivity. In grains of 100 nm, whose walls scatter every phonon, it is 1.71 W/(m K), or 99% as much. That includes 1.5 W/(m K) of tunnelling, which was calculated again with the walls' scattering added to the modes' widths. Of the heat in those grains, tunnelling aside, half is carried below 26 cm⁻¹ and nine tenths below 96, and the lowest three branches carry 70%. With tunnelling, the conductivity within such a grain is 1.82 W/(m K) along a, 1.38 along b and 2.21 along c. Tunnelling isn't calculated again for the mean values without four-phonon scattering and with one isotope of each element, but is held at 1.5 W/(m K).", "By the fitted force constants, the lowest optical mode at Γ is 37 cm⁻¹, moving the atoms mostly along c, with 89% of its kinetic energy on Ag; and the lowest mode of the waves that double the cell, at q = (0, 0, 1/2), is 23 cm⁻¹, moving the atoms mostly along b, with 78% of its kinetic energy on Ag. Under 40 cm⁻¹ the fit can be off by tens of cm⁻¹, and can hide a weak instability. A mode can be low because its atoms are heavy, so these shares needn't show which atom is held most loosely.", "At 300 K its phonons are strongly damped. Heat then also shifts their frequencies, which is left out, and can change the value by a third or more. The widths and the four-phonon share may be too high, and the conductivity too low, since the crystal has stiff bonds, with phonons up to 3479 cm⁻¹, and where such bonds swing, as in a molecular ion, this method can overstate four-phonon scattering. Hydrogen's zero-point motion is large, and its effect on the force constants is left out. In our test, r²SCAN gave LiH 1.5 times its measured conductivity, and NaH 3 times a pressed pellet's.", "In its harmonic spectrum, by frozen waves, a mode at Γ or on the zone's boundary is too soft, beside the calculation's noise, to be sure of its frequency or that it's real.", "The remaining notes are on the crystal's structure and ground state.", "Its volume ends 6% smaller than in the measured structure from which it began.", "The crystal's strongest bonds, judged by their lengths, formed layers before its relaxation, and now form a three-dimensional network."]}, "run_times": {"this_property": ["Drawing of randomly displaced supercells: 3 s on 4 vCPUs (AMD EPYC).", "r²SCAN+rVV10 single point, 128 runs: from 5 s (80 atoms, 4 k-points) to 14 s (100 atoms, 2×2×2 k-mesh) on 16 vCPUs (AMD EPYC), summing to 18 min.", "r²SCAN+rVV10 single point, 18 runs: from 8 s (80 atoms, 2 k-points) to 12 s (60 atoms, 4 k-points) on 4 vCPUs (AMD EPYC), summing to 3.1 min.", "r²SCAN DFPT permittivity and Born charges with their ground state (20 atoms, 48 k-points, further k-points of its own for the field's response): 14 s on 16 vCPUs (AMD EPYC).", "phono3py and FourPhonon, phonon Boltzmann transport with three-phonon scattering and randomly sampled four-phonon processes, after a fit of force constants to given forces (20 atoms, 343 three-phonon q-points): 17 min on 16 vCPUs (AMD EPYC).", "Together these used 9.6 vCPU-hours."]}}